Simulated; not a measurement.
{"material": "amorphous Si₁₂Se₈₈", "family": "infrared chalcogenide glasses", "design": {"base": "Se", "second": "Si", "second_percent": 12, "third": null, "third_percent": 0, "fourth": null, "fourth_percent": 0}, "nominal_atomic_percent": {"Se": 88.0, "Si": 12.0}, "method": "One cell of this glass, which learned potentials quenched from the melt and DFT then relaxed. One cell's values scatter about the glass's. The melts were cooled under a load, which was chosen to bring six trial glasses near their measured densities. So fast a quench leaves more disorder than a real glass has, and the composition may really crystallise or unmix. VASP then calculated the cells in r²SCAN+rVV10 at one k-point, without spin. A cell counts as relaxed if no force is over 0.15 eV/Å. A learned potential proposes how the ions follow a strain or a field, and directions in which it slides are pinned. That can leave one cell's modulus a fifth too high. The moduli are Voigt's averages, an upper bound. Neighbours are counted within 0.4 Å of the sum of their covalent radii but not across four-membered rings, and their means are over the atoms. The mean bond length averages each kind of bond's median. The formation energy is from the elements' crystals and molecules, whose runs had their own cutoff and k-meshes, with no correction. The electrons' responses are plain r²SCAN's. The spectrum is of independent electrons on a finer mesh, with the empty bands raised by HSE06's shift. Tauc's line is fitted where α is 100,000 to 400,000 per cm. The index is at 1550 nm, from that spectrum alone. The index leaves out the defects' absorption, below the Tauc gap or under 0.25 eV in r²SCAN. A nearly gapless cell's index can be a fifth from the others'.", "check_against_measurements": {"summary": "Against measurements on chalcogenide films and glasses, this method's mean error, and its root-mean-square error in a change, were: density 3% low and 4% (32 cases, and 1 with no value); Young's modulus 14% low and 20% (32 cases); index 7% high and 11% (18 cases); dielectric constant κ 4% high and 24% (8 cases, and 2 with no value); Tauc gap 22% low and 29% (27 cases). Over amorphous materials of all sorts, they were 1% high and 2% for 50 bond lengths, and 1% high and 13% for 53 coordination numbers. Between like materials the Tauc gap did no better than predicting no change. There were too few cases to judge dielectric constant κ. No formation energy or thermal conductivity was compared.", "properties": {"density": {"bar": "met", "least_change_taken_as_resolved": "10%"}, "Young's modulus": {"bar": "missed, with an error in a change of 20%, against a bar of 13% and 44% for predicting no change", "least_change_taken_as_resolved": "22%"}, "refractive index": {"bar": "missed, with an error in a change of 11%, against a bar of 3.5% and 22% for predicting no change", "least_change_taken_as_resolved": "13%"}, "mean bond length": {"bar": "missed, with an error in a change of 2.7% among films, against a bar of 2% and 22% for predicting no change", "least_change_taken_as_resolved": "4%"}, "mean coordination number": {"bar": "missed, with an error in a change of 13% (15% among films), against a bar of 10% and 69% for predicting no change", "least_change_taken_as_resolved": "17%"}}, "failed": {"Tauc gap, between like materials": "an error in a change of 29%, against a bar of 9% and 24% for predicting no change"}}, "atoms_in_the_cell": {"Se": 88, "Si": 12}, "density_g_per_cm3": 3.968, "youngs_modulus_gpa": 11.197, "mean_coordination": 2.24, "mean_bond_length_angstrom": 2.329, "formation_energy_ev_per_atom": -0.087, "refractive_index": 2.487, "tauc_gap_ev": 1.483, "bulk_modulus_gpa": 11.019, "shear_modulus_gpa": 4.207, "hse06_gap_between_levels_at_gamma_ev": 1.876, "failures": ["It gave no response to a field. The electrons didn't reach self-consistency."], "structure_from_the_learned_potential": {"cubic_cell_side_angstrom": 14.409, "positions_angstrom": {"Se": [[12.484, 13.534, 8.118], [5.796, 13.821, 5.367], [3.258, 2.885, 8.476], [13.303, 7.351, 4.503], [8.723, 1.206, 4.512], [3.008, 5.222, 8.403], [14.318, 12.298, 1.105], [4.406, 1.338, 12.878], [1.722, 11.864, 8.122], [13.721, 6.077, 9.93], [11.263, 0.104, 9.942], [4.282, 10.377, 14.286], [2.078, 0.132, 10.141], [3.748, 14.03, 14.331], [9.025, 5.307, 11.325], [5.955, 9.496, 12.958], [2.445, 8.173, 2.22], [0.665, 5.103, 0.931], [13.22, 1.472, 5.174], [8.505, 12.186, 9.715], [13.233, 10.965, 6.217], [9.164, 8.354, 12.947], [12.458, 7.024, 13.519], [7.964, 9.034, 7.148], [8.129, 5.855, 9.178], [2.994, 12.081, 13.207], [13.325, 1.514, 0.647], [3.352, 12.717, 3.067], [12.946, 6.186, 6.539], [7.632, 4.057, 14.247], [10.336, 3.613, 6.522], [7.095, 7.213, 1.555], [9.149, 13.16, 13.505], [12.084, 3.456, 12.195], [6.96, 2.979, 9.146], [7.156, 13.114, 2.239], [12.12, 12.376, 12.568], [2.753, 1.751, 3.997], [14.295, 14.137, 3.982], [10.669, 5.964, 7.017], [1.372, 7.774, 12.672], [1.376, 3.466, 11.813], [10.06, 10.041, 4.262], [11.057, 8.179, 9.772], [11.559, 0.29, 6.305], [1.804, 8.248, 7.589], [8.192, 10.716, 5.535], [4.111, 9.614, 10.458], [11.688, 11.672, 4.66], [6.383, 3.317, 6.909], [5.854, 8.534, 3.051], [5.917, 0.789, 9.449], [9.027, 0.14, 9.343], [13.037, 9.346, 10.472], [0.708, 10.442, 4.777], [6.186, 7.128, 9.654], [4.203, 5.017, 2.153], [4.261, 5.914, 10.277], [1.863, 9.293, 9.709], [13.996, 12.238, 11.213], [4.806, 11.861, 10.228], [0.174, 8.676, 1.73], [6.535, 11.759, 8.582], [4.254, 10.499, 5.909], [7.665, 7.12, 5.845], [5.643, 4.59, 13.186], [2.211, 13.66, 6.58], [13.876, 2.693, 8.925], [7.233, 1.94, 0.983], [10.102, 6.349, 3.412], [10.93, 13.851, 2.193], [1.534, 5.265, 4.582], [6.388, 0.703, 11.731], [12.652, 11.042, 0.013], [9.271, 9.26, 10.693], [8.094, 10.209, 13.842], [10.471, 3.279, 1.826], [4.678, 1.71, 2.518], [4.475, 6.187, 0.048], [9.317, 7.93, 1.79], [7.416, 4.357, 3.853], [3.397, 3.819, 4.923], [9.916, 0.974, 13.28], [5.5, 7.205, 4.969], [10.344, 3.44, 10.62], [12.304, 5.91, 2.92], [6.922, 13.182, 14.236], [0.732, 14.184, 12.033]], "Si": [[2.095, 10.256, 6.56], [0.11, 7.132, 0.055], [5.252, 13.992, 3.149], [1.527, 2.321, 9.825], [13.185, 14.08, 2.002], [13.742, 7.53, 11.689], [11.06, 1.282, 0.848], [13.807, 3.99, 10.789], [3.837, 12.661, 5.315], [2.149, 5.904, 2.47], [8.274, 3.183, 5.618], [8.474, 2.661, 2.756]]}}, "structure_relaxed_by_dft": {"cubic_cell_side_angstrom": 14.501, "positions_angstrom": {"Se": [[12.543, 13.638, 8.047], [5.728, 13.95, 5.338], [3.412, 2.88, 8.862], [13.443, 7.284, 4.514], [8.722, 1.269, 4.501], [3.17, 5.207, 8.545], [14.305, 12.413, 1.008], [4.411, 1.222, 12.652], [1.677, 11.926, 8.115], [13.897, 6.123, 10.041], [11.391, 0.124, 9.897], [4.388, 10.48, 0.045], [1.964, 0.088, 10.071], [3.798, 14.148, 14.264], [9.009, 5.333, 11.421], [6.028, 9.533, 13.206], [2.32, 8.241, 2.405], [0.736, 5.136, 1.059], [13.384, 1.482, 5.157], [8.551, 12.278, 9.79], [13.291, 11.008, 6.184], [9.203, 8.369, 12.958], [12.578, 6.946, 13.649], [8.382, 9.199, 7.153], [8.18, 5.918, 9.248], [3.086, 12.066, 13.345], [13.308, 1.562, 0.589], [3.316, 12.813, 3.034], [13.053, 6.201, 6.628], [7.423, 3.905, 14.161], [10.413, 3.677, 6.465], [7.32, 7.219, 1.495], [9.129, 13.249, 13.566], [12.07, 3.439, 12.173], [7.027, 3.044, 9.159], [7.077, 13.235, 2.2], [12.142, 12.542, 12.547], [2.675, 1.806, 4.018], [14.346, 14.218, 3.897], [10.797, 6.005, 7.095], [1.393, 7.785, 12.835], [1.235, 3.377, 11.966], [10.123, 10.267, 4.062], [11.171, 8.22, 9.837], [11.654, 0.356, 6.241], [1.981, 8.298, 7.719], [8.388, 10.873, 5.509], [4.24, 9.73, 10.618], [11.855, 11.779, 4.534], [6.464, 3.443, 6.921], [6.17, 8.639, 2.98], [6.096, 0.785, 9.355], [9.118, 0.152, 9.375], [13.121, 9.362, 10.657], [0.685, 10.302, 4.847], [6.269, 7.209, 9.7], [4.21, 5.215, 2.535], [4.417, 5.954, 10.406], [2.035, 9.352, 9.846], [14.114, 12.203, 11.33], [4.833, 11.986, 10.311], [0.095, 8.736, 1.763], [6.567, 11.85, 8.667], [4.264, 10.596, 5.897], [7.916, 7.262, 5.89], [5.24, 4.501, 13.606], [2.103, 13.686, 6.531], [13.997, 2.778, 8.924], [7.19, 1.916, 1.015], [10.232, 6.41, 3.53], [10.931, 13.974, 2.137], [1.431, 5.249, 4.806], [6.513, 0.654, 11.645], [12.571, 11.239, 14.447], [9.392, 9.339, 10.731], [8.241, 10.226, 13.946], [10.445, 3.328, 1.758], [4.593, 1.788, 2.518], [4.547, 6.308, 0.428], [9.583, 7.841, 1.729], [7.469, 4.458, 3.845], [3.264, 3.763, 5.188], [9.903, 0.975, 13.318], [5.78, 7.422, 4.982], [10.242, 3.413, 10.696], [12.393, 5.743, 3.071], [6.9, 13.283, 14.278], [0.867, 14.075, 12.093]], "Si": [[2.124, 10.283, 6.606], [0.128, 7.137, 0.129], [5.182, 14.15, 3.12], [1.488, 2.321, 9.949], [13.188, 14.216, 1.933], [13.85, 7.533, 11.837], [11.038, 1.32, 0.797], [13.837, 4.006, 10.836], [3.789, 12.74, 5.285], [2.079, 5.97, 2.718], [8.333, 3.271, 5.598], [8.462, 2.724, 2.737]]}}, "run_times": ["melt and quench on a learned NEP in LAMMPS, and an anneal on PET-MAD-S 1.6, 6 runs (100 atoms): 655 to 764 s each on 4 vCPUs (Intel Xeon).", "r²SCAN+rVV10 relaxation in VASP, 6 runs (100 atoms): 822 to 2,008 s each on 16 vCPUs (AMD EPYC, Intel Xeon).", "r²SCAN response to a field in VASP, 2 runs (100 atoms): 2,092 to 2,175 s each on 16 vCPUs (AMD EPYC).", "r²SCAN+rVV10 force constants in VASP, 2 runs (100 atoms): 426 to 618 s each on 16 vCPUs (AMD EPYC).", "r²SCAN+rVV10 elastic constants in VASP, 6 runs (100 atoms): 763 to 1,428 s each on 16 vCPUs (AMD EPYC, Intel Xeon).", "HSE06 levels in VASP, 4 runs (100 atoms): 148 to 1,262 s each on 16 vCPUs (AMD EPYC, Intel Xeon).", "r²SCAN optical spectrum in VASP, 4 runs (100 atoms): 400 to 728 s each on 16 vCPUs (AMD EPYC, Intel Xeon).", "r²SCAN response to a field in VASP, with no result, 2 runs: 80 to 3,071 s each on 16 vCPUs (Intel Xeon)."]}